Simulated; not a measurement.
{"formula": "VRuRhPt", "space_group": "Pmmm", "property": "electric field gradients and quadrupole couplings", "method": {"name": "r²SCAN", "program": "dft", "known_error": "These runs use's own PAW data, which differ from the ground state's."}, "notes": ["The gradients are for atoms at rest. Vzz is the tensor's principal value of largest size. A coupling is the size of eQVzz/h, for the isotope's tabulated quadrupole moment Q (Stone, IAEA, INDC(NDS)-0833, 2021).", "Spin–orbit coupling is left out, which can move the gradients at and beside Pt. In our tests it moved some heavy elements' by next to nothing, and Bi's in Bi₂Se₃ by over half.", "We haven't compared a gradient at Pt with measurement, so the known error doesn't cover it."], "caution": "Some of these results are doubtful; see the notes after them.", "values": {"sites": {"V": {"Vzz_1e21_V_per_m2": 0.8, "asymmetry": 0.3, "isotope": "51V", "quadrupole_coupling_size_MHz": 1.01, "highest_NQR_line_MHz": 0.215}, "Ru": {"Vzz_1e21_V_per_m2": -3.54, "asymmetry": 0.14, "isotope": "101Ru", "quadrupole_coupling_size_MHz": 39.4, "highest_NQR_line_MHz": 11.8}, "Rh": {"Vzz_1e21_V_per_m2": 1.75, "asymmetry": 0.89}, "Pt": {"Vzz_1e21_V_per_m2": 4.2, "asymmetry": 0.36, "Vzz_axis": "along b"}}}, "structure": {"cell": {"a": 3.751, "b": 3.779, "c": 3.881}, "sites": [["V", "1a", 0, 0, 0], ["Ru", "1f", 0.5, 0.5, 0], ["Rh", "1d", 0.5, 0, 0.5], ["Pt", "1g", 0, 0.5, 0.5]], "relaxed_in": "r²SCAN", "starting_structure": "a calculated one from the Alexandria database"}, "ground_state": {"method": "r²SCAN", "program": "dft", "energy_above_hull_meV_per_atom": 4, "magnetic_order": "none"}, "notes_on_the_results": {"notes": ["By Löwdin's projections in the DFT code, Pt's d orbitals hold 8.79 electrons, and dxy + dx²−y² − (dxz + dyz)/2 − dz² is −0.01, with z along the axis of Vzz. These counts move charge from anions to cations, so they compare only between sites with like neighbours, and to about 0.03 electron. A positive imbalance makes Vzz more positive, but uneven p orbitals, which aren't counted, often outweigh it.", "The gradient at Pt is what is left of large parts that cancel.", "At V, Ru and Rh, a coarser mesh of k-points may change the gradient by up to a quarter, or by 0.04 × 10²¹ V/m² where it is small.", "Where the asymmetry is near 1, Vzz's sign and axis say little."]}, "run_times": {"this_property": ["r²SCAN single point with electric field gradients (4 atoms, 17,640 k-points): 5.3 min on 4 vCPUs (Intel Xeon).", "r²SCAN single point with electric field gradients on a coarser k-mesh as a check (4 atoms, 7,200 k-points): 73 s on 4 vCPUs (Intel Xeon).", "r²SCAN single point (4 atoms, 3,718 k-points): 44 s on 4 vCPUs (AMD EPYC).", "Together these used 29 vCPU-minutes."]}}